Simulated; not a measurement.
{"formula": "BaAlF5", "space_group": "C2/c", "property": "spin–orbit splittings at the band edges", "method": {"name": "r²SCAN with spin–orbit coupling", "program": "dft", "known_error": "In our tests on 11 semiconductors with no atom heavier than tellurium, r²SCAN's split-off energies were typically 5% under the measured ones (in Carrier and Wei, arXiv:cond-mat/0403409), while its gaps are usually too narrow, and its spin splittings have had only one test against measurement (Sakano et al., arXiv:1205.3005)."}, "notes": ["The bands, and so the gap, were made self-consistent with spin–orbit coupling, with no atom moved.", "The crystal has an inversion, which with time reversal keeps every level twofold, so no band's spins are split.", "The remaining notes are on the crystal's structure and ground state.", "The gap of a halide in r²SCAN is typically 25 to 35% too narrow, by our tests."], "caution": "The crystal's structure or ground state is in some doubt; see the notes after the results.", "structure": {"cell": {"a": 7.36, "b": 7.279, "c": 7.328, "beta": 92.47}, "sites": [["Ba", "4e", 0, 0.4539, 0.25], ["Al", "4a", 0, 0, 0], ["F", "4e", 0, 0.0623, 0.25], ["F", "8f", -0.0474, 0.235, 0.9475], ["F", "8f", 0.2381, -0.0454, 0.4997]], "relaxed_in": "r²SCAN", "starting_structure": "a calculated one from the Alexandria database"}, "values": {"r²SCAN_gap_without_the_coupling_eV": 7.65, "r²SCAN_gap_with_the_coupling_eV": 7.65, "valence_top_at": "Γ", "conduction_bottom_at": "Γ", "valence_spin_splitting_meV": 0, "valence_spin_splitting_coefficient_α_eV_Å": 0, "conduction_spin_splitting_meV": 0, "conduction_spin_splitting_coefficient_α_eV_Å": 0}, "ground_state": {"method": "r²SCAN", "program": "dft", "energy_above_hull_meV_per_atom": 44, "magnetic_order": "none"}, "notes_on_the_results": {"notes": ["Without the coupling, neither edge is a threefold level that lies clear of the other bands, so no split-off energy is given.", "The remaining notes are on the crystal's structure and ground state.", "The crystal's relaxation moved far from the starting structure.", "The crystal lies 44 meV per atom above another structure of this formula, a measured one (COD 1000129) in space group P2_12_12_1."]}, "run_times": {"this_property": ["r²SCAN+SOC single point with band energies (14 atoms, 48 k-points, with a search for the band edges over many further k-points): 9 s on 16 vCPUs (AMD EPYC)."]}}